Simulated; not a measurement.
{"formula": "TbCr2Si2", "space_group": "I4/mmm", "property": "Bader charges", "method": {"name": "r²SCAN, with Bader's analysis of the density", "program": "our DFT code", "known_error": "In our tests on ten compounds of lanthanides with 4f in the core, our DFT code's charge on the lanthanide was 0.03 to 0.08 e higher than VASP's, and no other element's differed by more."}, "notes": ["A Bader charge is not an oxidation state: in a salt it's usually smaller, and in an alloy it also counts how the atoms share the space.", "Our own script averages the atoms' charges, and gives any maximum of the density on a bond between two like atoms of a non-metal or metalloid to those atoms.", "Electrons between the atoms, as in an electride, count as an atom's unless the density has a maximum there.", "The remaining notes are on the crystal's structure and ground state.", "Tb is calculated as trivalent, with its 4f electrons held in the core, so their moment and levels are left out. Its PAW file is pslibrary's, regenerated with an added f projector that was set by agreement with VASP.", "r²SCAN can give a metal moments that are too large, or that the real one lacks, and can choose the wrong order.", "r²SCAN's large moments on Cr made several metals' volumes over 5% too large in our tests."], "values": {"mean_charges_e": {"Tb": 1.55, "Cr": 0.44, "Si": -1.22}, "mean_basin_volumes_Å3": {"Tb": 16.8, "Cr": 13.4, "Si": 20.7}}, "structure": {"cell": {"a": 3.986, "c": 10.7}, "sites": [["Tb", "2a", 0, 0, 0], ["Cr", "4d", 0, 0.5, 0.25], ["Si", "4e", 0, 0, 0.3885]], "relaxed_in": "r²SCAN", "starting_structure": "a calculated one from the Materials Project"}, "ground_state": {"method": "r²SCAN", "program": "our DFT code", "energy_above_hull_meV_per_atom": 0, "magnetic_order_without_4f_moments": "antiferromagnetic"}, "run_times": {"this_property": ["Our DFT code, r²SCAN single point with Bader charges (5 atoms, 972 k-points, spin-polarised): 36 s on 4 vCPUs (AMD EPYC)."]}}